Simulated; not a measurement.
{"formula": "SrTeO4", "space_group": "Pbcn", "property": "point defect", "of": {"defect": "Ni on Te's site"}, "method": {"name": "r²SCAN supercell at one k-point, searched from several starting structures in PBEsol, corrected for its size, and set against HSE06's band edges", "program": "VASP 6.6.1, with our DFT code for the band edges and the permittivity, and pydefect 0.10.1 for the correction", "known_error": "Twenty-nine levels of Ti to Cu, nearly all in tetrahedral semiconductors, were 0.2 eV from measured ones on average, but both in gaps of over 3.5 eV were 0.8 too high; formation energies were 0.5 eV off for Schottky and Frenkel pairs, nearly all in halides, and a like calculation of neutral oxygen vacancies was 0.8 eV off."}, "notes": ["Charges from +2 to −4 were calculated, in a supercell of 96 atoms whose images lie 11.2 Å apart. There, at one mean-value k-point, away from Γ, VASP relaxed 30 defect structures with PBEsol, and then, with r²SCAN, the best at each charge that the defect held. A relaxation stops, often at its first step in the second functional, once it is predicted to gain under 4 meV more in the first or 8 meV in the second, and that gain is counted. One that runs out of steps may have up to 50 meV left. The size correction (after Kumagai and Oba) uses a static permittivity of 7.2 to 12.7 by axis.", "Only the nearest neighbours are listed, so longer bonds may be left out.", "The remaining notes are on the crystal's structure and ground state.", "The gap in r²SCAN is typically 20 to 30% too narrow, by our tests."], "caution": "Some of these results are doubtful; see the notes after them.", "structure": {"cell": {"a": 5.6, "b": 13.15, "c": 5.03}, "sites": [["Sr", "4c", 0, 0.1664, 0.25], ["Te", "4c", 0, 0.4302, 0.25], ["O", "8d", 0.1874, 0.4577, 0.5724], ["O", "8d", 0.2143, 0.3333, 0.1314]], "relaxed_in": "r²SCAN", "starting_structure": "a measured one from the Crystallography Open Database"}, "values": {"stable_charges": null, "transition_levels": null}, "ground_state": {"method": "r²SCAN", "program": "our DFT code", "energy_above_hull_meV_per_atom": 0, "magnetic_order": "none"}, "notes_on_the_results": {"notes": ["The band edges are HSE06's, by our DFT code, 4.3 eV apart. Aligned by the mean electrostatic potential, HSE06's valence-band top lies 0.85 eV below r²SCAN's, and its conduction-band bottom 0.35 eV above r²SCAN's, whose gap is 3.12 eV with the supercell's settings. These values leave out spin–orbit coupling, which hardly changes the ground state's gap. Unless it is said below, a deep level stays put while those edges move, so its depth changes by that edge's shift.", "The defect's levels aren't settled, since at a charge of −4 a run didn't finish or didn't settle.", "The study goes on without counting those runs of the defect, so none of the numbers below is settled. That leaves no calculated state at a charge of −4, though one there may be stable. It may lie far lower, so any formation energy below may be far too high, and any charge beyond those that were calculated is a guess. As the Fermi level rises through the gap, the defect's charge goes from +1 to 0, then −2, then −3. (+1/0) lies 1.31 eV above the valence-band top and 3.01 eV below the conduction-band bottom. (0/−2) lies 2.86 eV above the valence-band top and 1.46 eV below the conduction-band bottom. It takes more than one electron at once (negative U), and there the charge −1 lies 0.11 eV higher. (−2/−3) lies 4.26 eV above the valence-band top and 0.06 eV below the conduction-band bottom.", "At a charge of −3, with one unpaired electron and 75% of the atoms' spin on one Ni, it has 6 O at 1.87 to 2.10 Å, where Te had 6 O at 1.85 to 2.02 Å. At a charge of −2, it has 6 O at 1.83 to 1.97 Å, where Te had 6 O at 1.85 to 2.02 Å. At a charge of 0, it has 6 O at 1.85 Å, where Te had 6 O at 1.85 to 2.02 Å, and lies 0.4 Å off the site, and two O have formed a bond of 1.45 Å. At a charge of +1, with one unpaired electron and 92% of the atoms' spin on two O, it has 6 O at 1.79 to 1.96 Å, where Te had 6 O at 1.85 to 2.02 Å, and lies 0.5 Å off the site, and two O have formed a bond of 1.34 Å.", "Formation energy, not settled: 3.39 eV with the Fermi level in mid-gap (2.08 eV at the valence-band top and 0.40 eV at the conduction-band bottom), under the conditions of growth that favour the defect most, with chemical potentials, counted from the elements at 0 K, of −1.34 eV for Ni and −1.33 eV for Te, in equilibrium with O₂ gas at 1000 K and 1 bar and solid Sr₂NiTeO₆ from the Materials Project.", "At a charge of −2 the defect can capture a hole from the valence-band top, which frees 2.75 eV. Its luminescence isn't settled, since its levels aren't, so these numbers are only for information. The atoms then move, by 3.6 amu^½ Å in mass-weighted distance, and give 0.82 eV to phonons, so the emission peaks at 1.93 eV. Of that relaxation, 0.36 eV is the correction for the cell's size, mostly for the ions' polarisation beyond it. The motion and its forces are only those within the cell. By the forces that set off that motion, the phonons' mean energy is 45 meV, and so the Huang–Rhys factor is 18. That makes the band 0.45 eV wide at half its height in the cold, and 0.54 eV at 300 K. The two states' parabolas cross 1.1 eV up, which is the classical barrier to capture without light. Any error in HSE06's gap passes into these energies. This capture is at the level (−1/−2), 2.75 eV above the valence-band top and 1.57 eV below the conduction-band bottom. That isn't among the levels above, since the state at a charge of −1 misses being stable by 0.11 eV where it comes nearest. In that state, with one unpaired electron and 86% of the atoms' spin on two O, it has 6 O at 1.80 to 1.91 Å, where Te had 6 O at 1.85 to 2.02 Å.", "At a charge of −3 and −4 at least one starting structure didn't settle, or rearranged the whole cell, and is left out. Where Ni has a partly filled d or f shell, its levels are less sure, since r²SCAN misplaces such a shell. The spin isn't settled, since with three unpaired electrons the charge of −3 lies only about 0.14 eV higher than with one. That near the conduction-band bottom, and at so high a charge, (−2/−3) may not lie in the gap at all, given the error of the correction for the cell's size."]}, "run_times": {"this_property": ["Our DFT code, r²SCAN single point (24 atoms, 24 k-points): 13 s on 4 vCPUs (Intel Xeon 6975P-C).", "Our DFT code, HSE06 single point with band energies (24 atoms, 18 k-points, bands at 1 k-point): 83 s on 16 vCPUs (AMD EPYC).", "Our DFT code, r²SCAN single point with band energies (24 atoms, 64 k-points, bands at 4 k-points): 21 s on 4 vCPUs (AMD EPYC).", "Our DFT code, r²SCAN DFPT Γ-point phonons, permittivity and Born charges with their ground state (24 atoms, 24 k-points, further k-points of its own for the field's response): 5.6 min on 4 vCPUs (Intel Xeon Platinum 8259CL).", "pydefect, finite-size charge corrections, 34 runs: 2 to 4 s each on 4 vCPUs (AMD EPYC), summing to 84 s.", "Its runs, timed or not, include those on the perfect crystal, and any on an element, but not those behind its hull of competing phases."]}}